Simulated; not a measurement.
{"formula": "Cu2ZnGeSe2S2", "space_group": "Pmn2_1", "property": "self-trapping of a carrier as a small polaron", "of": {"carrier": "hole"}, "method": {"name": "r²SCAN supercell at one k-point, searched from several distortions in PBEsol, with the carrier's self-interaction avoided by taking its energy from an orbital of the distorted, neutral cell and its forces from a run with a twentieth of it", "program": "VASP 6.6.1, with our DFT code for the permittivities", "known_error": "In 34 cases in oxides and halides, of which only three were free holes, it agreed with measurement on whether a carrier traps itself."}, "notes": ["A starting distortion around a single atom was calculated for Cu, S and Se, and for no other element.", "Only a few of the crystal's bonds and sites were distorted, so a trap elsewhere isn't ruled out.", "The remaining notes are on the crystal's structure and ground state.", "r²SCAN puts Cu's and Ag's filled d levels too high, so such a compound's gap is typically 0.6 to 1.1 eV too narrow, and can close."], "caution": "The crystal's structure or ground state is in some doubt; see the notes after the results.", "structure": {"cell": {"a": 7.672, "b": 6.646, "c": 6.309}, "sites": [["Cu", "4b", 0.249, 0.1895, 0], ["Zn", "2a", 0, 0.3541, 0.485], ["Ge", "2a", 0, 0.6616, 0.9889], ["Se", "4b", 0.2479, 0.8385, 0.1195], ["S", "2a", 0, 0.3431, 0.1126], ["S", "2a", 0, 0.6768, 0.6288]], "relaxed_in": "r²SCAN", "starting_structure": "a calculated one from the Materials Project"}, "values": {"trapping_energy_eV": 0.0}, "ground_state": {"method": "r²SCAN", "program": "our DFT code", "energy_above_hull_meV_per_atom": 7, "magnetic_order": "none"}, "notes_on_the_results": {"notes": ["The supercell has 64 atoms, and its images lie 12.0 Å apart. In that cell, at one mean-value k-point, away from Γ, VASP relaxed nine starting distortions with PBEsol, in which none bound the hole, and then the likeliest of them with r²SCAN. In r²SCAN, at that k-point, the undistorted cell's highest filled orbital is 65% on Cu, 21% on S and 11% on Se, counting only what lies within spheres about the atoms.", "No self-trapped hole was found. From the likeliest starting structure it spread too far to count as localised in both functionals, even when the forces that it exerts on the atoms were artificially increased. So the trapping energy is given as 0. A large polaron, wider than the cell, isn't ruled out.", "The remaining notes are on the crystal's structure and ground state.", "Learned potentials relaxed some other structures of this formula and put them higher, and DFT didn't calculate them, so one may still be lower."]}, "run_times": {"this_property": ["Our DFT code, r²SCAN single point (16 atoms, 36 k-points): 24 s on 4 vCPUs (Intel Xeon Platinum 8488C).", "Our DFT code, r²SCAN DFPT Γ-point phonons, permittivity and Born charges with their ground state (16 atoms, 120 k-points, further k-points of its own for the field's response): 3.0 min on 16 vCPUs (AMD EPYC)."]}}